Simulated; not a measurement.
{"formula": "Mg4Ta2O9", "space_group": "P-3c1", "property": "relaxed structure and ground state", "method": {"name": "r²SCAN0", "program": "dft", "in_general": "The crystal is relaxed with density functional theory in a plane-wave PAW code, using r²SCAN0, a hybrid of r²SCAN with a quarter of exact exchange, with spin. DFT starts from a learned potential's guess (PET-MAD or PET-OMat) where that lies near the starting structure, and from the starting structure too where the guess goes far. A few collinear magnetic orders are tried wherever a moment survives, and the relaxation keeps the starting symmetry unless such an order lowers it. All this is at 0 K, for perfectly ordered crystals, without zero-point energy, spin–orbit coupling, a Hubbard U or long-range dispersion forces. Here r²SCAN relaxes each crystal first and searches its magnetic orders. r²SCAN0 then relaxes it again on a coarser k-mesh, and its energy is corrected to the usual mesh by the change that r²SCAN shows between the two. In HSE06, where we tested it, that leaves an error of about 2 meV per atom in an insulator, and up to 20 in a metal. Where both functionals give a crystal no moments and a gap of over 0.15 eV, and r²SCAN shows that the coarser mesh displaces its structure, that is corrected in the same way."}, "values": {"volume_Å3_per_atom": 10.59, "density_g_per_cm3": 6.31, "formation_energy_eV_per_atom": -3.138, "band_gap_eV": 7.18, "least_direct_gap_eV": 7.18, "magnetic_order": "none"}, "structure": {"cell": {"a": 5.126, "c": 13.954}, "sites": [["Mg", "4d", "1/3", "2/3", 0.0158], ["Mg", "4d", "1/3", "2/3", 0.3094], ["Ta", "4c", 0, 0, 0.1425], ["O", "6f", 0.2879, 0, 0.25], ["O", "12g", 0.0284, 0.3466, 0.9152]], "relaxed_in": "r²SCAN0", "starting_structure": "a measured one from the Crystallography Open Database", "before_relaxation": {"space_group": "P-3c1", "cell": {"a": 5.165, "c": 14.046}, "sites": [["Mg", "4d", "1/3", "2/3", 0.0164], ["Mg", "4d", "1/3", "2/3", 0.3085], ["Ta", "4c", 0, 0, 0.1426], ["O", "6f", 0.29, 0, 0.25], ["O", "12g", 0.033, 0.351, 0.914]]}}, "measured": ["Measured at an unlisted temperature: a = 5.165 Å and c = 14.046 Å (Halle and Müller-Buschbaum, Zeitschrift für anorganische und allgemeine Chemie, 1988; COD 2002422). The relaxed volume is 2.1% smaller. In the measured cell, the relaxed fractional coordinates put every atom within 0.03 Å of its measured place."], "notes_on_the_results": {"notes": ["Relaxed Mg₄Ta₂O₉: space group P-3c1, 30 atoms in the primitive cell, 10.59 Å³ per atom, 6.31 g/cm³", "Neighbours: Mg1 has 6 O (3 at 2.06 and 3 at 2.13 Å) [MgO₆ octahedron, angles 81 to 100°]. Mg2 has 6 O (3 at 2.01 and 3 at 2.18 Å) [MgO₆ octahedron, angles 79 to 104°]. Ta has 6 O (3 at 1.89 and 3 at 2.10 Å) [TaO₆ octahedron, uneven bonds, angles 75 to 103°]. O1 has 2 Mg at 2.01 Å and 2 Ta at 2.10 Å. O2 has 1 Ta at 1.89 Å and 3 Mg (1 at 2.06, 1 at 2.13 and 1 at 2.18 Å). The shortest Mg–Mg distance is 2.88 Å, Ta–Ta 3.00 Å and Mg–Ta 3.03 Å.", "Formation energy: −3.138 eV per atom, from hcp Mg (space group P6_3/mmc), bcc Ta (space group Im-3m) and O₂ molecules.", "Magnetism: no moments.", "r²SCAN had relaxed the crystal to 10.76 Å³ per atom.", "Band gap (r²SCAN0): 7.18 eV, direct, at Γ. On this structure r²SCAN's gap is 4.94 eV, and direct."]}, "run_times": {"this_calculation": ["r²SCAN single point, 2 runs (30 atoms): 3 s (9 k-points) and 45 s (36 k-points, spin-polarised) on 4 vCPUs.", "r²SCAN single point, 2 runs (30 atoms, 144 k-points): 7 to 10 s each on 16 vCPUs (AMD EPYC).", "r²SCAN relaxation (30 atoms, 36 k-points, 5 steps): 24 s on 16 vCPUs (AMD EPYC).", "r²SCAN0 relaxation (30 atoms, 9 k-points, 6 steps): 99 s on 16 vCPUs (AMD EPYC).", "r²SCAN single point with band energies (30 atoms, 36 k-points, bands at 48 k-points): 8 s on 16 vCPUs (AMD EPYC).", "r²SCAN single point with band energies (30 atoms, 36 k-points, bands at 16 k-points): 10 s on 4 vCPUs (AMD EPYC).", "r²SCAN0 single point with band energies (30 atoms, 36 k-points, bands at 1 k-point): 42 s on 16 vCPUs (AMD EPYC).", "Together these used 55 vCPU-minutes."]}}